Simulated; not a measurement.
{"formula": "ScNi2P2", "space_group": "I4/mmm", "property": "surface energy and work function", "of": {"face": "(1 0 3)", "termination": "Ni, with P at 0.26 Å beneath it as cut"}, "method": {"name": "r²SCAN on a slab", "program": "dft", "known_error": "In our r²SCAN tests, work functions were 0.2 eV too low on average and up to 0.7 (37 faces of 16 crystals), and five elements' mean surface energies within 21% of measurement; compounds' are untested."}, "notes": ["The slab has no spin, so any moment that Ni would take up at the face is left out.", "The surface stress is rough: in our test on one face of a metal, it went from 0.8 to 1.9 N/m with the mesh and the thickness.", "The slab is bare and stoichiometric. A learned potential (PET-OMat) chose its cut and starting positions, from which r²SCAN relaxed it. A reconstruction may have been missed, and no other thickness was tried."], "values": {"surface_energy_J_per_m2": 1.07, "work_function_eV": 4.31, "tensile_surface_stress_averaged_over_directions_N_per_m": 2.1, "outer_atoms_move_out_from_slab_middle_A": {"Ni": -0.38}}, "structure": {"cell": {"a": 3.738, "c": 9.235}, "sites": [["Sc", "2a", 0, 0, 0], ["Ni", "4d", 0, 0.5, 0.25], ["P", "4e", 0, 0, 0.3807]], "relaxed_in": "r²SCAN", "starting_structure": "a calculated one from the Open Quantum Materials Database", "slab": {"atoms": 30, "thickness_A": 14.3, "surface_cell": {"a": 3.74, "b": 7.5, "gamma": 104.4}}}, "ground_state": {"method": "r²SCAN", "program": "dft", "energy_above_hull_meV_per_atom": 6, "magnetic_order": "none"}, "notes_on_the_results": {"notes": ["The cut breaks 22.1 Sc–Ni (2.97 Å), 14.7 Sc–P (2.86 Å), 7.4 Ni–Ni (2.64 Å), 7.4 Ni–P (2.22 Å) and 3.7 P–P (2.20 Å) bonds per nm², for the two new faces together."]}, "run_times": {"this_property": ["The learned potential PET-OMat, first guess at the structure, which DFT may not use (5 atoms): 8 s on 4 vCPUs (Intel Xeon).", "The learned potential PET-OMat, screening and relaxations of candidate slabs, 3 runs (at most 112 atoms): from 24 s (1 face) to 2.0 min (12 faces) on 16 vCPUs, summing to 3.2 min.", "r²SCAN relaxation in a fixed cell, 3 runs (cell with vacuum): from 29 s (30 atoms, 50 k-points, 4 steps) to 49 s (30 atoms, 50 k-points, 5 steps) on 16 vCPUs, summing to 1.8 min.", "r²SCAN single point, 4 runs: from 16 s (10 atoms, 1,800 k-points) to 43 s (30 atoms, 120 k-points, cell with vacuum) on 16 vCPUs (AMD EPYC), summing to 1.9 min.", "r²SCAN single point, 2 runs (5 atoms): 55 s (4,275 k-points) and 2.3 min (3,360 k-points) on 4 vCPUs (Intel Xeon).", "Together these used 2.1 vCPU-hours.", "These runs were for 3 cuts of its faces together."]}}